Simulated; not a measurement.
{"material": "amorphous SiO₂/largely crystalline HfO₂ with an oxide layer of Te, at 10.9×10¹⁴ cations/cm²", "family": "thinner and thicker dipole layers between amorphous silica and largely crystalline hafnia", "design": {"dopant": "Te", "codopant": null, "share": 50, "cations": 12}, "added_cations_1e14_per_cm2": {"Te": 10.88}, "method": "Learned potentials made this structure. NEP89 quenched the two films, and PET-MAD relaxed them, and then, with every mass set to 25 u, melted the middle of the stack at 5000 K, held it at 3200 K for 4.5 ps, cooled it to 1400 K in 9 ps and then to 100 K, and relaxed it. r²SCAN at 500 eV (PAW, Γ point, dipole correction) then relaxed it for up to 12 steps, towards 0.12 eV/Å. Atoms tagged 0 stayed where the potentials put them, and those tagged 2 moved as one body. The undoped stacks' and crystalline oxides' values were calculated beforehand in the DFT code, with the same PAW files. A threshold shift is the vacuum step of a blank, which is the same stack with a layer of HfO₂, less this stack's. The blank's layer has as many cations as this one. What HSE06 adds to the blank is taken from a blank with eight. No cell was tested for whether bonds still join the silica to the hafnia.", "check_against_measurements": "At this dose the method failed its check. With La, Al and Y, mean shifts from the blank were 0.37 V off, where predicting no shift gives 0.29, though the three came out in the measured order. From the stack with no layer, which wasn't the check's zero, they were 0.20 V off. The measured values were interpolated or scaled from other doses, and the other elements and quantities are unchecked at this one. No measured shift was compared for Te.", "limits": "There is no silicon channel, gate metal or fixed charge, and the layer was put at the interface by hand. The potentials have no explicit long-range electrostatics. PET-MAD's energies favour large dipoles more than r²SCAN's do, so it probably exaggerates differences between layers. The slab's free faces can set its gap. The melt's height is fixed by an assumed volume for each oxide, which the added thickness mostly repeats.", "note": "This is one small glass. Its step scatters from glass to glass by 0.6 to 1.2 V, depending on the layer, so only the mean of many is a prediction. A state's shares are as the DFT code divides it among the atoms, and another division would give other shares.", "zero_of_the_shifts": "The blank only adds HfO₂ to HfO₂, which should shift nothing, yet its vacuum step lies 0.41 ± 0.05 V from that of the stack with no layer, for an unknown cause. So the zero of these shifts is unsure by about that much, and those from the blank were mostly more negative than the measured ones.", "threshold_shift_of_all_cells_V": {"mean": -0.941, "standard_error": 0.08, "cells": 128, "mean_from_the_stack_with_no_layer": -0.531}, "r2SCAN": {"vacuum_step_hafnia_less_silica_eV": -1.381, "slab_gap_eV": 3.365, "highest_filled_state_shares": {"O": 0.95, "Si": 0.0, "Hf": 0.05, "Te": 0.0}, "lowest_empty_state_shares": {"O": 0.45, "Si": 0.0, "Hf": 0.02, "Te": 0.52}, "threshold_shift_V": -1.166, "largest_force_left_eV_per_angstrom": 0.157, "dopants": {"Te": {"effective_coordination_number": 3.26, "oxygen_bond_angstrom": 1.93, "share_of_its_oxygens_on_Si": 0.17, "share_of_its_oxygens_on_Hf": 0.31}}, "Si_O_Si_bridges": 46, "oxygens_on_one_Si": 5, "O_O_bonds": 0}, "structure_from_the_learned_potentials": {"cell_angstrom": [10.5, 10.5, 32.0], "elements": "O O Si O O O O Si Si O O Si O O O Si O O Si Si Si O O Si O O O Si O O Si Si O O O O O Si Si O O O Si Si O O Si O O Si O O O O O O O O O Si O Si Si O O O O Si Si O O Si Hf O O O Hf Hf O O O Hf O Hf O Hf Hf O O Hf Hf O O O O Hf O O O O Hf Hf O Hf Hf O O O O O O O O O Hf Hf Hf Hf O O O O O Hf O O Hf O O O O Hf O O O Hf Hf O O O Hf O O O Te O Te O Te O O O O Te O Te Te O O O Te O O O O O O O Te O Te O Te O O O Te O O Te", "tags": "100010111010110001101101111100110011101101010001000101011110010100001000112212121111212222222122211212122112112211121222122111111112122211221221111111111111111111111111111111111111", "positions_angstrom": [[9.73, 3.171, 9.807], [0.514, 7.755, 8.137], [7.578, 5.099, 6.176], [5.448, 2.96, 7.53], [10.478, 1.21, 11.439], [6.96, 9.418, 5.958], [4.966, 8.13, 20.511], [9.008, 4.5, 10.358], [2.54, 0.633, 9.44], [1.35, 4.02, 5.591], [10.131, 5.964, 16.444], [0.034, 3.964, 6.576], [1.279, 1.612, 9.288], [4.064, 9.68, 12.872], [3.249, 5.728, 5.822], [6.077, 6.374, 8.429], [7.47, 6.648, 5.602], [9.62, 5.868, 9.643], [10.282, 1.674, 9.89], [3.808, 7.034, 6.586], [5.87, 3.609, 10.871], [7.411, 4.254, 10.416], [5.039, 7.69, 5.757], [7.845, 0.366, 12.567], [0.209, 7.098, 11.878], [7.901, 0.323, 10.934], [6.25, 2.1, 10.195], [6.398, 6.449, 11.55], [6.71, 7.757, 7.862], [0.316, 5.029, 7.767], [6.573, 0.574, 9.933], [2.645, 9.622, 12.086], [4.504, 6.445, 7.96], [2.979, 3.756, 7.663], [7.484, 1.827, 13.22], [2.716, 0.279, 10.994], [9.518, 4.699, 11.912], [4.164, 3.02, 8.487], [9.426, 6.236, 12.402], [9.256, 10.41, 13.245], [4.05, 3.232, 5.339], [1.76, 6.205, 9.847], [5.555, 2.891, 5.923], [0.194, 0.574, 12.905], [9.461, 0.794, 8.77], [3.743, 1.508, 8.895], [9.966, 0.881, 7.24], [5.549, 9.946, 10.624], [0.534, 10.145, 6.928], [2.902, 4.169, 6.071], [2.411, 9.718, 8.667], [6.227, 6.595, 9.979], [6.595, 4.036, 5.411], [5.134, 2.772, 12.22], [0.008, 2.388, 6.963], [6.667, 9.853, 13.039], [5.515, 7.666, 12.194], [2.424, 5.565, 12.242], [2.537, 8.134, 11.472], [0.559, 6.25, 8.778], [9.084, 4.483, 6.01], [5.464, 9.279, 12.115], [1.488, 8.949, 7.581], [4.629, 3.92, 9.792], [8.576, 0.774, 6.43], [6.12, 1.372, 5.748], [6.996, 5.216, 7.711], [7.029, 0.372, 6.684], [1.718, 6.75, 11.373], [2.605, 8.134, 6.695], [6.599, 0.377, 8.309], [6.583, 7.89, 6.238], [9.668, 3.841, 22.591], [2.93, 9.126, 22.988], [6.489, 5.625, 26.653], [1.57, 0.377, 24.847], [4.378, 3.865, 22.524], [2.681, 9.124, 25.129], [8.88, 5.594, 19.537], [9.347, 3.876, 24.649], [3.014, 3.838, 21.017], [1.705, 2.074, 21.278], [0.667, 1.679, 14.001], [6.92, 2.061, 21.308], [4.047, 2.127, 26.617], [1.672, 9.262, 21.318], [0.094, 0.374, 26.234], [4.1, 0.378, 24.653], [9.295, 2.127, 26.609], [2.684, 2.127, 25.138], [7.931, 5.625, 25.125], [9.294, 5.63, 26.605], [6.49, 9.12, 26.654], [2.97, 2.192, 22.986], [1.238, 2.125, 26.661], [5.346, 0.372, 26.238], [4.097, 3.874, 24.654], [7.757, 7.385, 21.21], [0.259, 2.066, 22.797], [6.816, 3.873, 24.846], [4.246, 7.461, 22.524], [5.344, 7.372, 26.232], [2.662, 7.283, 21.146], [5.345, 3.873, 26.239], [7.933, 2.124, 25.131], [5.457, 5.848, 22.355], [2.983, 5.567, 23.0], [1.567, 3.875, 24.848], [5.499, 9.1, 22.723], [10.352, 1.845, 16.957], [9.344, 7.374, 24.642], [6.817, 0.374, 24.844], [8.195, 5.518, 22.934], [4.444, 6.129, 16.821], [1.719, 5.388, 21.27], [0.092, 3.875, 26.237], [6.886, 9.272, 21.131], [2.681, 5.627, 25.131], [1.237, 5.628, 26.655], [9.349, 0.379, 24.646], [6.332, 3.94, 14.727], [4.095, 7.372, 24.647], [6.49, 2.121, 26.658], [4.391, 0.392, 22.552], [8.212, 2.152, 22.973], [0.19, 5.747, 22.545], [9.598, 0.346, 22.524], [5.694, 0.468, 20.907], [7.422, 2.505, 19.128], [1.157, 5.864, 19.311], [0.474, 3.752, 20.989], [0.092, 7.374, 26.229], [8.178, 9.171, 22.954], [1.564, 7.375, 24.837], [4.047, 9.123, 26.604], [7.931, 9.124, 25.123], [7.015, 5.475, 21.106], [1.736, 2.021, 19.078], [6.815, 7.374, 24.836], [1.239, 9.122, 26.654], [9.379, 7.431, 22.51], [9.296, 9.126, 26.599], [4.045, 5.628, 26.609], [1.341, 9.924, 13.0], [1.223, 0.678, 17.907], [3.212, 3.745, 14.277], [5.43, 7.867, 16.205], [1.512, 7.762, 17.204], [5.922, 5.007, 17.509], [7.936, 6.772, 12.028], [8.117, 4.326, 17.316], [7.388, 9.023, 19.092], [2.945, 0.402, 21.181], [8.959, 3.59, 19.002], [6.084, 5.758, 19.206], [0.954, 2.703, 15.557], [5.739, 2.38, 13.946], [2.212, 1.226, 16.337], [9.657, 3.523, 14.994], [2.046, 6.303, 14.85], [10.205, 6.989, 18.932], [5.497, 2.096, 22.845], [6.864, 6.591, 16.709], [5.695, 5.054, 11.952], [5.821, 3.772, 21.061], [6.858, 9.216, 16.217], [8.363, 3.761, 21.006], [9.61, 6.264, 14.014], [3.666, 7.683, 19.155], [0.454, 0.369, 20.917], [8.68, 5.067, 15.394], [4.722, 8.71, 17.762], [7.894, 10.09, 17.642], [10.441, 7.846, 20.643], [0.202, 9.061, 22.765], [8.216, 0.381, 21.051], [3.515, 5.475, 13.819], [2.458, 9.115, 19.332], [9.532, 9.335, 17.246], [0.683, 7.443, 15.608]]}, "structure_after_r2SCAN": {"cell_angstrom": [10.5, 10.5, 32.0], "elements": "O O Si O O O O Si Si O O Si O O O Si O O Si Si Si O O Si O O O Si O O Si Si O O O O O Si Si O O O Si Si O O Si O O Si O O O O O O O O O Si O Si Si O O O O Si Si O O Si Hf O O O Hf Hf O O O Hf O Hf O Hf Hf O O Hf Hf O O O O Hf O O O O Hf Hf O Hf Hf O O O O O O O O O Hf Hf Hf Hf O O O O O Hf O O Hf O O O O Hf O O O Hf Hf O O O Hf O O O Te O Te O Te O O O O Te O Te Te O O O Te O O O O O O O Te O Te O Te O O O Te O O Te", "tags": "100010111010110001101101111100110011101101010001000101011110010100001000112212121111212222222122211212122112112211121222122111111112122211221221111111111111111111111111111111111111", "positions_angstrom": [[9.697, 3.167, 9.775], [0.514, 7.755, 8.137], [7.578, 5.099, 6.176], [5.448, 2.96, 7.53], [10.465, 1.239, 11.444], [6.96, 9.418, 5.958], [4.769, 8.265, 20.651], [9.011, 4.499, 10.357], [2.536, 0.636, 9.438], [1.35, 4.02, 5.591], [10.281, 5.96, 16.474], [0.034, 3.964, 6.576], [1.274, 1.615, 9.292], [4.039, 9.668, 12.879], [3.249, 5.728, 5.822], [6.077, 6.374, 8.429], [7.47, 6.648, 5.602], [9.616, 5.867, 9.639], [10.275, 1.679, 9.89], [3.808, 7.034, 6.586], [5.88, 3.617, 10.836], [7.408, 4.294, 10.477], [5.039, 7.69, 5.757], [7.836, 0.429, 12.592], [0.229, 7.046, 11.911], [7.869, 0.398, 10.955], [6.255, 2.154, 10.076], [6.408, 6.479, 11.547], [6.71, 7.757, 7.862], [0.316, 5.029, 7.767], [6.565, 0.614, 9.925], [2.629, 9.629, 12.084], [4.504, 6.445, 7.96], [2.979, 3.756, 7.663], [7.598, 1.886, 13.283], [2.715, 0.28, 10.988], [9.553, 4.666, 11.899], [4.164, 3.02, 8.487], [9.436, 6.188, 12.419], [9.236, 10.364, 13.204], [4.05, 3.232, 5.339], [1.752, 6.189, 9.856], [5.555, 2.891, 5.923], [0.156, 0.574, 12.904], [9.461, 0.794, 8.77], [3.743, 1.508, 8.895], [9.966, 0.881, 7.24], [5.529, 10.013, 10.637], [0.534, 10.145, 6.928], [2.902, 4.169, 6.071], [2.411, 9.718, 8.667], [6.257, 6.596, 9.973], [6.595, 4.036, 5.411], [5.346, 2.752, 12.203], [0.008, 2.388, 6.963], [6.621, 9.961, 13.069], [5.575, 7.733, 12.176], [2.486, 5.581, 12.27], [2.518, 8.137, 11.474], [0.559, 6.25, 8.778], [9.084, 4.483, 6.01], [5.457, 9.344, 12.126], [1.488, 8.949, 7.581], [4.612, 3.936, 9.79], [8.576, 0.774, 6.43], [6.12, 1.372, 5.748], [6.996, 5.216, 7.711], [7.029, 0.372, 6.684], [1.736, 6.733, 11.384], [2.605, 8.134, 6.695], [6.599, 0.377, 8.309], [6.583, 7.89, 6.238], [9.47, 3.991, 22.715], [2.712, 9.278, 23.098], [6.28, 5.771, 26.779], [1.361, 0.523, 24.973], [4.164, 3.999, 22.65], [2.472, 9.27, 25.254], [8.809, 5.788, 19.654], [9.137, 4.021, 24.774], [2.827, 3.973, 21.121], [1.489, 2.201, 21.374], [0.541, 1.661, 14.046], [6.716, 2.209, 21.44], [3.837, 2.273, 26.743], [1.476, 9.395, 21.412], [-0.115, 0.519, 26.36], [3.891, 0.524, 24.779], [9.086, 2.272, 26.734], [2.474, 2.272, 25.263], [7.722, 5.77, 25.251], [9.084, 5.775, 26.73], [6.281, 9.266, 26.779], [2.758, 2.325, 23.095], [1.028, 2.271, 26.787], [5.136, 0.517, 26.364], [3.888, 4.02, 24.779], [7.556, 7.529, 21.368], [0.054, 2.217, 22.913], [6.607, 4.018, 24.972], [4.024, 7.608, 22.654], [5.135, 7.518, 26.357], [2.462, 7.417, 21.274], [5.135, 4.019, 26.364], [7.723, 2.27, 25.256], [5.239, 5.993, 22.507], [2.765, 5.692, 23.121], [1.358, 4.021, 24.973], [5.279, 9.242, 22.879], [10.287, 2.006, 16.917], [9.135, 7.519, 24.768], [6.608, 0.519, 24.969], [7.989, 5.649, 23.067], [4.459, 6.38, 16.943], [1.537, 5.528, 21.39], [-0.117, 4.02, 26.362], [6.68, 9.413, 21.321], [2.472, 5.772, 25.257], [1.027, 5.773, 26.781], [9.139, 0.524, 24.772], [6.664, 4.195, 14.56], [3.886, 7.518, 24.773], [6.28, 2.267, 26.783], [4.17, 0.54, 22.675], [8.007, 2.33, 23.084], [-0.015, 5.902, 22.643], [9.404, 0.486, 22.654], [5.498, 0.61, 21.056], [7.296, 2.609, 19.28], [1.034, 6.037, 19.407], [0.281, 3.902, 21.114], [-0.117, 7.52, 26.354], [7.98, 9.322, 23.091], [1.354, 7.521, 24.962], [3.838, 9.268, 26.729], [7.722, 9.269, 25.249], [6.799, 5.64, 21.279], [1.415, 2.107, 19.171], [6.606, 7.52, 24.962], [1.029, 9.267, 26.779], [9.19, 7.574, 22.639], [9.087, 9.271, 26.724], [3.836, 5.773, 26.734], [1.33, 9.95, 12.992], [1.048, 0.806, 17.904], [3.749, 3.815, 14.18], [5.479, 8.098, 16.406], [1.755, 7.817, 17.082], [5.885, 5.218, 17.616], [7.951, 6.735, 12.043], [8.036, 4.465, 17.498], [7.186, 9.186, 19.3], [2.753, 0.536, 21.266], [8.815, 3.724, 19.143], [5.977, 5.873, 19.34], [0.897, 2.78, 15.517], [5.904, 2.61, 13.978], [2.145, 1.46, 16.404], [9.547, 3.597, 15.073], [2.184, 5.903, 14.96], [10.068, 7.12, 19.042], [5.287, 2.24, 22.974], [6.873, 6.795, 16.928], [5.61, 5.123, 11.943], [5.63, 3.926, 21.211], [6.943, 9.405, 16.525], [8.174, 3.959, 21.098], [9.614, 6.21, 14.025], [3.53, 7.84, 19.229], [0.252, 0.498, 21.072], [8.691, 5.183, 15.475], [4.641, 8.901, 17.928], [7.639, 10.445, 18.026], [10.228, 7.99, 20.726], [-0.0, 9.182, 22.872], [8.018, 0.528, 21.189], [3.723, 5.573, 13.734], [2.266, 9.202, 19.423], [9.434, 10.045, 17.916], [0.956, 7.256, 15.564]]}, "run_times": ["melt and quench of 2 cells with the learned potential PET-MAD, 64 runs (180 atoms): 2,871 to 10,060 s each on 4 vCPUs (AMD EPYC, Intel Xeon).", "r²SCAN relaxation, 128 runs (180 atoms): 181 to 1,734 s each on 16 vCPUs (AMD EPYC, Intel Xeon).", "HSE06 single point, 4 runs (180 atoms): 1,315 to 2,470 s each on 16 vCPUs (Intel Xeon)."]}